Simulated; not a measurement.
{"step": "Si–H → bare Si + H on a nearby anion", "site": "a dangling bond on Si, backed by two Si and one Ge (a model of the Pb1 centre)", "place": "1.0 Å into the Si₀.₅Ge₀.₅ from interface 1, strained Si₀.₅Ge₀.₅(001) under SiO₂", "stack": "SiO₂ on strained Si₀.₅Ge₀.₅(001)", "series": ["the step X–H → bare X + H on a nearby anion (X is the site's own atom), at the dangling bonds in a stack of SiO₂ on strained Si₀.₅Ge₀.₅(001)", "X–H → bare X + H on a nearby anion (X is the site's own atom), at the dangling bond that H109 leaves in a stack of SiO₂ on Si(001) (model 3), and in stacks of the same bonding, by the channel's share of Ge"], "model": "The clean cell has 208 atoms and is 10.9 × 10.9 Å in the plane. It repeats 18 Å of Si₀.₅Ge₀.₅ and 12 Å of amorphous SiO₂, with no vacuum. In the plane the Si₀.₅Ge₀.₅ has r²SCAN's lattice constant of Si (a = 5.444 Å). The alloy is ordered, but its atoms that bond to the film's anions are all Si, and so are those that bear H. Its band edges are those of a 16-atom cell, which in r²SCAN lay within 0.06 eV (about 10% of the gap) of the mean of six random 64-atom ones. The film is one small, fully bonded network of about 2.2 g/cm³, which stands in for the glass. The channel's atoms with one, two and three bonds to O number 2, 5 and 2 at interface 1, and 2, 5 and 0 at interface 2. The cell has the bonds of a model of SiO₂ on Si(001). That is one of 48 networks that were annealed by switching bonds under a model of springs, with six H atoms on chosen sorts of site. The learned potential PET-MAD relaxed the lowest, and r²SCAN chose among eight for a low energy, a clean gap, a small field in the channel and a usual density. The cell was aged until 47 anneals and pushes with PET-MAD proposed nothing that r²SCAN put 0.01 eV lower. r²SCAN then relaxed its atoms and its period. A real interface has many local structures, and this is only one. The disorder of so small a cell leaves a built-in field of about 0.5 V/nm in the film, in HSE06, which shifts its levels with depth.", "method": "Plane-wave PAW DFT in our DFT code, with waves that fade out about a cutoff of 510 eV and end at 561, the one k-point (¼, ¼, ¼) and 0.01 eV of Gaussian smearing. A model of springs sketched routes for this step, with its possible partners and the sides from which they meet. A learned potential followed those, and proposed 3 routes. The meta-GGA r²SCAN took a single point at each one's top, and relaxed the ends of each, with all atoms free in a fixed lattice. It ran a climbing-image nudged elastic band of five inner images on 1 of them. The screened hybrid HSE06 then relaxed that route's ends and band again. The values in the double range-separated hybrid HISS are single points on HSE06's structures. The values in the GGA RPBE are single points on r²SCAN's structures. The periodic images of each stage's fitted dipole are removed by this study's own model of layered dielectrics. Every functional's start, top and end were solved with a search for lower electronic states. This is one step at one site of one model, and another mechanism can be lower. The energies have no vibrations, tunnelling or temperature.", "known_errors": "Against 10 measured activation energies of H₂'s reaction with dangling bonds and of the H's loss, with zero-point terms, HSE06 was 0.35 eV off on average (16% of their size). That missed our marks, but beat predicting no change between like cases. The others' mean misses were: HISS 0.36 eV (17%), r²SCAN 0.39 eV (18%). At the Si and Ge of a channel, its barriers counted from H₂ in the gas were on average 0.33 eV too low (21%), and its energies to free an H atom 0.48 eV too high (18%). Some of the measured barriers count from H₂ dissolved in the oxide, which could move that first error by 0.1 eV (6%) either way. Those are all in Si, SiGe, SiC or SiO₂, and no other material's, passivant's or step's energy was checked. In 162 cases drawn at random, a wider search from another seed found a top over 0.1 eV lower in r²SCAN for 11, by up to 1.05 eV (65% of its barrier). In 124 cases, VASP's r²SCAN barrier on the same structures differed by 0.01 eV on average (0.9%).", "conventions": "The reaction energy is the end's less the start's. Each is this route's own local minimum, with the reactants or the products side by side, and their lowest form can lie well under it. Atoms keep their numbers in the clean stack, but for added ones and the site's own H, which follow those, and z runs across the layers. Each near atom is given in one periodic image, so a bond may cross the cell's edge. An IAO charge is an atom's charge in our DFT code's intrinsic atomic orbitals.", "bonds_in_HSE06": {"broken": ["Si102–H209"], "formed": ["O171–H209"]}, "barrier_eV": {"HSE06": 2.6, "HISS": 2.85, "r²SCAN": 2.67, "RPBE": 2.41}, "reverse_barrier_eV": {"HSE06": 0.18, "HISS": 0.18, "r²SCAN": 0.2, "RPBE": 0.23}, "reaction_energy_eV": {"HSE06": 2.41, "HISS": 2.67, "r²SCAN": 2.47, "RPBE": 2.17}, "agreement_of_the_functionals": {"spread_of_the_barrier": "0.44 eV, or 17% of HSE06's barrier", "all_give_the_reaction_energy_one_sign": true}, "paths": {"HSE06": {"distance_along_it_angstrom": [0.0, 0.63, 1.45, 2.25, 3.01, 3.61, 4.23], "uncorrected_energy_eV": [0.0, 0.11, 0.84, 2.56, 2.6, 2.52, 2.43], "lengths_angstrom": {"Si102–H209": [1.47, 1.48, 1.49, 2.05, 2.55, 3.09, 3.59], "O171–H209": [3.46, 2.93, 2.09, 1.1, 0.99, 0.98, 0.98]}}, "r²SCAN": {"distance_along_it_angstrom": [0.0, 0.63, 1.36, 2.13, 2.83, 3.45, 4.12], "uncorrected_energy_eV": [0.0, 0.11, 0.72, 2.54, 2.67, 2.58, 2.48], "lengths_angstrom": {"Si102–H209": [1.47, 1.48, 1.5, 1.93, 2.54, 3.1, 3.6], "O171–H209": [3.46, 2.93, 2.18, 1.24, 1.0, 0.99, 0.99]}}}, "hydrogen's_vibrations_in_r²SCAN": {"moving_atoms_with_all_others_held": ["H209"], "harmonic_modes_per_cm": {"start": [602, 654, 2257], "top": [260, 1284, 2977], "end": [627, 1192, 3217]}, "note": "The top's unstable mode needs atoms that are held here, so it isn't among these, and the top's zero-point term keeps a mode too many.", "zero_point_energy_to_add_eV": {"barrier": {"H": 0.063, "D": 0.044}, "reverse_barrier": {"H": -0.032, "D": -0.023}, "reaction_energy": {"H": 0.094, "D": 0.067}}}, "rates": {"about": "Estimates as (kT/h) exp(−barrier/kT), with any zero-point term above, and with no entropy or tunnelling. They are for atoms that already lie as at that end, so the supply of a reactant isn't in them. A barrier under 0.15 eV has none, nor has a path with no top between its ends, or an end that is held or that lies over a dip. The isotope ratio is from the harmonic partition functions of the modes above. An error of 0.1 eV is a factor of 18 at 125 °C, and of 6 at 400 °C.", "forward at 125 °C": {"log10_per_second": {"HSE06": -20.8, "HISS": -24.0, "r²SCAN": -21.7, "RPBE": -18.4}, "spread_in_decades": 5.6, "rate_over_that_with_D_for_every_moving_H": 0.6}, "forward at 400 °C": {"log10_per_second": {"HSE06": -6.8, "HISS": -8.7, "r²SCAN": -7.3, "RPBE": -5.4}, "spread_in_decades": 3.3, "rate_over_that_with_D_for_every_moving_H": 0.8}, "reverse at 125 °C": {"log10_per_second": {"r²SCAN": 10.8, "RPBE": 10.4}, "spread_in_decades": 0.4, "rate_over_that_with_D_for_every_moving_H": 1.2}, "reverse at 400 °C": {"log10_per_second": {"r²SCAN": 11.9, "RPBE": 11.7}, "spread_in_decades": 0.2, "rate_over_that_with_D_for_every_moving_H": 1.1}}, "electrons_in_HSE06": {"gap of Si₀.₅Ge₀.₅, eV": 0.74, "start": {"iao_charges": {"H209": -0.06, "Si102": 0.01, "O171": -0.9}}, "top": {"iao_charges": {"H209": 0.41, "Si102": -0.43, "O171": -0.74}, "localised orbitals over the valence edge of Si₀.₅Ge₀.₅": [{"eV": -0.55, "spin": "both", "filling": 1.0, "largest_shares": {"Si102": 0.21, "Si94": 0.04}}]}, "end": {"iao_charges": {"H209": 0.43, "Si102": -0.39, "O171": -0.74}, "localised orbitals over the valence edge of Si₀.₅Ge₀.₅": [{"eV": -0.28, "spin": "both", "filling": 1.0, "largest_shares": {"Si102": 0.25, "Si81": 0.04, "Ge91": 0.04, "Si94": 0.04}}]}}, "ends_in_HSE06": {"start": [{"atom": "H209", "bonds_angstrom": {"Si102": 1.473}}, {"atom": "Si102", "bonds_angstrom": {"H209": 1.473, "Si97": 2.324, "Si94": 2.33, "Ge91": 2.363}, "bond_angles_degrees": [101.7, 108.2, 109.9, 111.6, 111.7, 113.2]}, {"atom": "O171", "bonds_angstrom": {"Si123": 1.617, "Si101": 1.631}, "bond_angles_degrees": [150.4]}], "end": [{"atom": "H209", "bonds_angstrom": {"O171": 0.985}}, {"atom": "Si102", "bonds_angstrom": {"Si97": 2.33, "Si94": 2.337, "Ge91": 2.388}, "bond_angles_degrees": [97.0, 97.9, 100.5]}, {"atom": "O171", "bonds_angstrom": {"H209": 0.985, "Si123": 1.738, "Si101": 1.855}, "bond_angles_degrees": [107.5, 112.1, 135.7]}]}, "near_atoms_in_HSE06_angstrom": {"start": {"H209": [1.5, 1.58, -0.34], "O171": [-1.32, -0.42, -0.2], "Si123": [-1.81, 0.97, 0.47], "Si101": [-0.82, -1.27, -1.5], "O152": [-0.59, 2.04, 0.51], "Si102": [1.93, 1.17, -1.68], "O144": [0.27, -2.4, -1.01], "O173": [1.21, -1.24, 2.11], "Si94": [0.23, 0.22, -2.96], "O188": [-2.29, 0.67, 1.97], "O197": [3.07, -1.2, 0.15], "O203": [-3.12, 1.53, -0.28], "Si138": [2.79, -1.18, 1.73], "Si97": [3.54, -0.43, -1.19], "Si125": [-0.12, 3.59, 0.75], "Si122": [0.46, -2.18, 3.21], "O169": [-1.09, -2.43, 2.93], "O177": [3.43, 0.18, 2.28], "O174": [-2.21, -3.47, 0.83], "O191": [1.46, 3.98, 0.57], "Ge93": [-2.53, -2.44, -2.73], "Si135": [-2.49, -2.91, 2.32], "O107": [3.82, -1.56, -2.31], "Ge91": [2.99, 2.95, -2.83], "O108": [5.03, 0.22, -1.21]}, "top, those over 0.1 Å from the start": {"H209": [0.0, 0.0, 0.0], "O171": [-0.95, -0.27, -0.15], "Si101": [-0.75, -1.3, -1.68], "O152": [-0.69, 2.15, 0.65], "Si102": [1.75, 1.26, -1.36], "Si94": [0.38, 0.27, -2.98], "O188": [-2.34, 0.58, 1.93], "O203": [-3.1, 1.35, -0.4], "Si97": [3.43, -0.34, -1.2], "O107": [3.75, -1.47, -2.34], "Ge91": [2.92, 2.84, -2.74], "O108": [4.95, 0.29, -1.23]}, "end, those over 0.1 Å from the start": {"H209": [-0.34, -0.76, 0.62], "O171": [-1.04, -0.47, 0.0], "Si101": [-0.72, -1.29, -1.63], "O152": [-0.63, 2.06, 0.65], "Si102": [1.77, 1.37, -1.35], "O173": [1.09, -1.25, 2.0], "Si94": [0.39, 0.32, -2.91], "O188": [-2.4, 0.64, 1.94], "O203": [-3.0, 1.3, -0.47], "Si97": [3.41, -0.28, -1.2], "O177": [3.29, 0.22, 2.3], "O107": [3.73, -1.42, -2.33], "Ge91": [2.98, 2.86, -2.77], "O108": [4.94, 0.32, -1.23]}}, "run_times": ["r²SCAN relaxation in our DFT code (208 atoms): 57 s on 16 vCPUs (AMD EPYC).", "r²SCAN single point with a search for lower states in our DFT code, 4 runs (208 atoms): 110 to 321 s each on 16 vCPUs (AMD EPYC, AMD EPYC 9755, Intel Xeon).", "sketches of the reaction's routes from a model of springs: 3 s on 2 vCPUs (Intel Xeon).", "searches for saddles and their ends with a learned potential, and not DFT (208 atoms): 13 s on one shared H100.", "r²SCAN single point in our DFT code, 3 runs (208 atoms): 36 to 45 s each on 16 vCPUs (AMD EPYC, Intel Xeon 6975P-C).", "r²SCAN relaxation of a reaction's end in our DFT code, 6 runs (208 atoms): 45 to 201 s each on 16 vCPUs (AMD EPYC, AMD EPYC 9755, Intel Xeon).", "r²SCAN elastic band in our DFT code (208 atoms): 1,016 s on 16 vCPUs (Intel Xeon).", "HSE06 relaxation in our DFT code (208 atoms): 292 s on 16 vCPUs (AMD EPYC).", "HSE06 single point with a search for lower states in our DFT code (208 atoms): 31 s on one H200.", "HSE06 relaxation of a reaction's end in our DFT code, 2 runs (208 atoms): 203 to 219 s each on 16 vCPUs (AMD EPYC).", "HSE06 elastic band in our DFT code (208 atoms): 1,537 s on 32 vCPUs (AMD EPYC).", "HSE06 single point with a search for lower states in our DFT code, 3 runs (208 atoms): 34 s each on one H100.", "HISS single point with a search for lower states in our DFT code, 4 runs (208 atoms): 47 to 64 s each on one H100.", "RPBE single point with a search for lower states in our DFT code, 4 runs (208 atoms): 84 to 129 s each on 16 vCPUs (AMD EPYC, AMD EPYC 9755).", "r²SCAN displacements of hydrogen in our DFT code, 3 runs (208 atoms): 157 to 202 s each on 16 vCPUs (AMD EPYC, Intel Xeon)."]}